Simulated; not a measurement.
{"formula": "Ag2SO4", "space_group": "Fddd", "property": "relaxed structure and ground state", "method": {"name": "r²SCAN+D3", "program": "dft", "in_general": "The crystal is relaxed with density functional theory in a plane-wave PAW code, using r²SCAN+D3, with spin. That is r²SCAN, a meta-GGA functional, with the D3(BJ) correction for dispersion forces. DFT starts from a learned potential's guess (PET-MAD or PET-OMat) where that lies near the starting structure, and from the starting structure too where the guess goes far. A few collinear magnetic orders are tried wherever a moment survives, and the relaxation keeps the starting symmetry unless such an order lowers it. All this is at 0 K, for perfectly ordered crystals, without zero-point energy, spin–orbit coupling or a Hubbard U. D3 adds an attraction between pairs of atoms, whose strength goes by their elements and their numbers of neighbours. It is used with Becke–Johnson damping and without its three-body term. D4 has one, but its pair terms differ too, since they depend on charges and have other fitted numbers. In the binding between layers, chains or molecules, that difference outweighed the triples in about half of 38 crystals that we compared. For some elements the pairs' strength can change abruptly with the number of neighbours, which put steps of up to 75 meV per atom in the energies of their measured crystals as we scaled the cells. Such steps turned up with Cr, Mn, Fe, Co, Ni, Ge, Mo, Tc, Ru, Pd, In, Sn, W, Re, Tl and Pb, though seldom with some of them."}, "structure": {"origin_choice": 2, "cell": {"a": 5.53, "b": 10.849, "c": 12.548}, "sites": [["Ag", "16f", 0.125, 0.4267, 0.125], ["S", "8a", 0.125, 0.125, 0.125], ["O", "32h", 0.0277, 0.2948, 0.4436]], "relaxed_in": "r²SCAN+D3", "starting_structure": "a measured one from the Crystallography Open Database", "before_relaxation": {"space_group": "Fddd", "origin_choice": 2, "cell": {"a": 5.796, "b": 10.224, "c": 12.667}, "sites": [["Ag", "16f", 0.125, 0.4437, 0.125], ["S", "8a", 0.125, 0.125, 0.125], ["O", "32h", 0.0192, 0.2888, 0.4429]]}}, "values": {"volume_Å3_per_atom": 13.44, "density_g_per_cm3": 5.5, "formation_energy_eV_per_atom": -0.994, "band_gap_eV": 1.7, "least_direct_gap_eV": 1.96, "magnetic_order": "none"}, "measured": ["Measured at an unlisted temperature: a = 5.796 Å, b = 10.224 Å and c = 12.667 Å (Brese et al., Journal of Solid State Chemistry, 1990; COD 1509700). The relaxed volume is 0.3% larger. In the measured cell, the relaxed fractional coordinates put every atom within 0.18 Å of its measured place."], "notes_on_the_results": {"notes": ["Relaxed Ag₂SO₄: space group Fddd, 14 atoms in the primitive cell, 13.44 Å³ per atom, 5.50 g/cm³", "Neighbours: Ag has 6 O (2 at 2.36, 2 at 2.46 and 2 at 2.69 Å) and 2 Ag at 2.98 Å. S has 4 O at 1.49 Å. O has 1 S at 1.49 Å and 3 Ag (1 at 2.36, 1 at 2.46 and 1 at 2.69 Å).", "Formation energy: −0.994 eV per atom, from fcc Ag (space group Fm-3m), orthorhombic S₈ (space group Fddd) and O₂ molecules.", "Magnetism: no moments survive from a start with parallel spins.", "Band gap (r²SCAN+D3): 1.70 eV, indirect, from a point near k = (0, 0, 0.85) to Γ. The least direct gap is 1.96 eV, at Γ. Here k is in the reciprocal axes of the conventional cell."]}, "run_times": {"this_calculation": ["r²SCAN+D3 single point, 2 runs (14 atoms): 14 s (4×4×4 k-mesh, spin-polarised) and 27 s (240 k-points) on 4 vCPUs (Intel Xeon).", "r²SCAN+D3 relaxation (14 atoms, 4×4×4 k-mesh, 8 steps): 19 s on 4 vCPUs (Intel Xeon).", "r²SCAN+D3 single point with band energies, 3 runs (14 atoms, 4×4×4 k-mesh): from 12 s (bands at 9 k-points) to 16 s (bands at 77 k-points) on 4 vCPUs (Intel Xeon), summing to 40 s.", "s-dftd3, D3 dispersion energies at several volumes (14 atoms): 1 s on 4 vCPUs (Intel Xeon).", "Together these used 6.7 vCPU-minutes."]}}